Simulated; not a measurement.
{"formula": "Ba2PdRuO6", "space_group": "I4/m", "property": "altermagnetism and spin splitting", "method": {"name": "r²SCAN", "program": "dft", "known_error": "Its classing of a given order agreed with a second analysis for all 137 antiferromagnets in our tests, so it is as sure as the calculated order and structure."}, "notes": ["These values belong to the calculated collinear order, which may well not be the real one, and another order would have others.", "The remaining notes are on the crystal's structure and ground state.", "Without a U, r²SCAN can turn an insulating oxide or halide with moments into a metal.", "r²SCAN can give a metal moments that are too large, or that the real one lacks, and can choose the wrong order."], "caution": "The crystal's structure or ground state is in some doubt; see the notes after the results.", "values": {"is_altermagnet": false, "largest_spin_moment_within_a_sphere_μB": 1.07}, "structure": {"cell": {"a": 5.444, "c": 9.431}, "sites": [["Ba", "4d", 0, 0.5, 0.25], ["Pd", "2a", 0, 0, 0], ["Ru", "2b", 0, 0, 0.5], ["O", "4e", 0, 0, 0.2963], ["O", "8h", 0.1997, 0.3091, 0]], "relaxed_in": "r²SCAN", "starting_structure": "a calculated one from the Alexandria database"}, "ground_state": {"method": "r²SCAN", "program": "dft", "energy_above_hull_meV_per_atom": 66, "magnetic_order": "antiferromagnetic"}, "notes_on_the_results": {"notes": ["In the calculated order, spins are opposed in all of the Ru–Ru pairs at 5.44 Å and in half at 6.09 Å. The real crystal's pattern can be another.", "It isn't an altermagnet, since a translation takes one spin's atoms to the other's, which makes the two spins' bands the same at every k-point. None of the orders that were searched is one.", "The remaining notes are on the crystal's structure and ground state.", "The ground state leaves out spin–orbit coupling, which is strong on Ru, and can change or remove the moments, and with them the order and any gap."]}}